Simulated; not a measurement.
{"material": "amorphous Sb₂₈Te₇₂", "family": "selector and phase-change alloys", "design": {"base": "Te", "second": "Sb", "second_percent": 28, "third": null, "third_percent": 0, "fourth": null, "fourth_percent": 0}, "nominal_atomic_percent": {"Sb": 28.0, "Te": 72.0}, "method": "One cell of this glass, which learned potentials quenched from the melt and DFT then relaxed. One cell's values scatter about the glass's. The melts were cooled under a load, which was chosen to bring six trial glasses near their measured densities. So fast a quench leaves more disorder than a real glass has, and the composition may really crystallise or unmix. VASP then calculated the cells in r²SCAN+rVV10 at one k-point, without spin. A cell counts as relaxed if no force is over 0.15 eV/Å. A learned potential proposes how the ions follow a strain or a field, and directions in which it slides are pinned. That can leave one cell's modulus a fifth too high. The moduli are Voigt's averages, an upper bound. Neighbours are counted within 0.4 Å of the sum of their covalent radii but not across four-membered rings, and their means are over the atoms. The mean bond length averages each kind of bond's median. The formation energy is from the elements' crystals and molecules, whose runs had their own cutoff and k-meshes, with no correction. The electrons' responses are plain r²SCAN's. The spectrum is of independent electrons on a finer mesh, with the empty bands raised by HSE06's shift. Tauc's line is fitted where α is 100,000 to 400,000 per cm. The index is at 1550 nm, from that spectrum alone. The index leaves out the defects' absorption, below the Tauc gap or under 0.25 eV in r²SCAN. A nearly gapless cell's index can be a fifth from the others'.", "check_against_measurements": {"summary": "Against measurements on chalcogenide films and glasses, this method's mean error, and its root-mean-square error in a change, were: density 3% low and 4% (32 cases, and 1 with no value); Young's modulus 14% low and 20% (32 cases); index 7% high and 11% (18 cases); dielectric constant κ 4% high and 24% (8 cases, and 2 with no value); Tauc gap 22% low and 29% (27 cases). Over amorphous materials of all sorts, they were 1% high and 2% for 50 bond lengths, and 1% high and 13% for 53 coordination numbers. Between like materials the Tauc gap did no better than predicting no change. There were too few cases to judge dielectric constant κ. No formation energy or thermal conductivity was compared.", "properties": {"density": {"bar": "met", "least_change_taken_as_resolved": "10%"}, "Young's modulus": {"bar": "missed, with an error in a change of 20%, against a bar of 13% and 44% for predicting no change", "least_change_taken_as_resolved": "22%"}, "refractive index": {"bar": "missed, with an error in a change of 11%, against a bar of 3.5% and 22% for predicting no change", "least_change_taken_as_resolved": "13%"}, "mean bond length": {"bar": "missed, with an error in a change of 2.7% among films, against a bar of 2% and 22% for predicting no change", "least_change_taken_as_resolved": "4%"}, "mean coordination number": {"bar": "missed, with an error in a change of 13% (15% among films), against a bar of 10% and 69% for predicting no change", "least_change_taken_as_resolved": "17%"}}, "failed": {"Tauc gap, between like materials": "an error in a change of 29%, against a bar of 9% and 24% for predicting no change"}}, "atoms_in_the_cell": {"Sb": 28, "Te": 72}, "density_g_per_cm3": 5.851, "youngs_modulus_gpa": 18.677, "mean_coordination": 2.68, "mean_bond_length_angstrom": 2.903, "formation_energy_ev_per_atom": 0.036, "refractive_index": 4.959, "tauc_gap_ev": 0.648, "bulk_modulus_gpa": 18.096, "shear_modulus_gpa": 7.032, "hse06_gap_between_levels_at_gamma_ev": 0.292, "failures": ["It gave no response to a field. Its gap in r²SCAN is under 0.25 eV, which is too narrow for a finite field."], "structure_from_the_learned_potential": {"cubic_cell_side_angstrom": 15.044, "positions_angstrom": {"Sb": [[0.706, 13.392, 6.346], [4.198, 6.543, 3.971], [11.479, 7.561, 0.672], [3.976, 11.354, 5.804], [12.165, 2.576, 5.3], [14.785, 5.957, 5.987], [5.111, 8.23, 8.457], [10.609, 12.66, 7.013], [1.578, 10.417, 9.251], [9.902, 1.524, 14.332], [11.074, 0.232, 10.471], [1.321, 3.537, 2.86], [5.51, 0.168, 1.979], [12.448, 13.327, 14.9], [4.015, 5.762, 12.689], [8.994, 9.87, 13.171], [1.188, 3.46, 9.938], [8.437, 3.202, 8.677], [0.04, 7.545, 2.185], [7.006, 0.086, 5.81], [7.268, 9.03, 5.196], [4.436, 1.534, 9.689], [3.655, 11.821, 13.795], [13.861, 0.323, 2.223], [8.689, 5.558, 13.228], [6.066, 9.153, 0.62], [12.822, 5.844, 9.74], [10.119, 14.503, 3.444]], "Te": [[5.965, 2.73, 7.289], [13.526, 4.618, 3.793], [2.369, 6.193, 1.438], [9.927, 5.036, 0.728], [0.846, 13.464, 0.424], [2.836, 12.767, 8.194], [13.811, 3.972, 7.807], [9.096, 12.654, 9.443], [12.797, 10.34, 1.133], [6.007, 6.483, 1.572], [5.609, 5.345, 10.384], [6.368, 6.468, 6.055], [5.023, 9.635, 3.557], [8.505, 10.061, 10.305], [13.617, 10.109, 12.462], [10.811, 7.705, 12.751], [11.545, 11.95, 12.55], [11.38, 3.024, 10.357], [3.599, 12.843, 1.41], [8.944, 9.518, 1.509], [6.637, 12.514, 1.765], [3.869, 9.488, 10.825], [0.682, 11.789, 11.76], [8.544, 7.188, 3.028], [11.486, 2.014, 2.511], [0.663, 9.956, 0.811], [9.718, 13.432, 0.803], [2.336, 1.588, 7.745], [8.652, 0.319, 12.079], [1.824, 7.241, 11.401], [11.093, 3.891, 13.132], [0.527, 1.085, 4.286], [14.143, 11.259, 7.283], [6.3, 10.642, 7.55], [10.497, 6.246, 7.125], [9.704, 4.081, 5.54], [2.852, 8.774, 6.741], [2.93, 3.227, 12.31], [12.837, 13.377, 4.133], [1.417, 11.698, 4.074], [6.491, 12.368, 13.867], [12.552, 0.692, 13.429], [2.285, 4.786, 5.828], [5.087, 3.752, 3.893], [5.482, 12.629, 10.835], [0.295, 9.369, 5.004], [14.081, 8.138, 8.732], [0.416, 0.662, 11.352], [14.725, 0.167, 8.675], [10.409, 9.712, 6.82], [6.05, 0.857, 14.179], [3.071, 14.379, 11.412], [11.951, 10.275, 3.798], [14.949, 2.785, 0.456], [7.147, 2.988, 11.243], [1.671, 0.889, 14.383], [11.475, 9.227, 9.324], [7.265, 3.233, 15.011], [11.527, 7.473, 3.786], [14.666, 5.143, 11.803], [6.338, 14.612, 9.037], [8.596, 6.075, 9.22], [2.199, 5.978, 8.701], [3.863, 2.852, 1.59], [13.866, 6.269, 15.035], [7.811, 1.476, 3.351], [12.996, 12.928, 9.256], [4.441, 14.452, 4.86], [8.428, 12.483, 5.012], [6.733, 8.121, 13.017], [3.241, 9.102, 14.634], [10.081, 0.559, 7.709]]}}, "structure_relaxed_by_dft": {"cubic_cell_side_angstrom": 15.29, "positions_angstrom": {"Sb": [[0.844, 13.685, 6.603], [4.312, 6.496, 3.977], [11.759, 7.857, 0.884], [3.868, 11.371, 5.96], [12.473, 2.706, 5.337], [15.144, 5.993, 6.234], [4.748, 8.237, 8.484], [10.796, 12.872, 7.24], [1.348, 10.593, 9.46], [10.064, 1.554, 14.535], [11.18, 0.299, 10.673], [1.572, 3.496, 2.749], [5.601, 0.33, 1.907], [12.414, 13.485, 15.057], [4.163, 6.043, 12.996], [9.186, 9.973, 13.163], [1.381, 3.611, 10.318], [8.323, 3.211, 8.932], [0.488, 7.609, 1.948], [7.286, 0.096, 5.887], [7.252, 9.106, 5.269], [4.189, 1.416, 9.608], [4.104, 12.174, 14.216], [14.229, 0.273, 2.074], [9.103, 5.787, 13.363], [6.269, 9.242, 0.763], [13.007, 5.769, 9.902], [10.44, 14.806, 3.54]], "Te": [[5.935, 2.718, 7.318], [13.992, 4.656, 3.956], [2.71, 6.15, 1.033], [10.127, 5.195, 0.674], [0.857, 13.88, 15.194], [2.885, 12.806, 8.411], [14.191, 3.985, 8.001], [9.085, 12.872, 9.551], [13.208, 10.523, 1.238], [6.246, 6.39, 1.764], [5.658, 5.506, 10.546], [6.313, 6.523, 6.094], [5.012, 9.713, 3.638], [8.436, 10.268, 10.383], [13.975, 10.481, 12.913], [11.093, 7.85, 12.864], [11.696, 12.047, 12.662], [11.366, 3.105, 10.492], [3.331, 13.389, 1.413], [9.002, 9.626, 1.735], [6.188, 12.889, 2.592], [3.885, 9.655, 10.933], [0.684, 12.134, 11.871], [8.589, 7.192, 3.13], [11.875, 2.039, 2.557], [0.983, 10.13, 0.745], [9.821, 13.857, 0.907], [2.356, 1.225, 7.387], [8.789, 0.337, 12.285], [2.03, 7.535, 11.749], [11.346, 3.923, 13.317], [0.946, 0.919, 3.944], [14.319, 11.564, 7.649], [6.166, 10.647, 7.605], [10.736, 6.178, 7.403], [10.026, 4.185, 5.563], [2.529, 8.96, 6.794], [3.124, 3.472, 12.683], [13.146, 13.61, 4.126], [1.249, 11.82, 4.155], [6.828, 12.037, 15.041], [12.791, 0.58, 13.633], [2.459, 4.938, 6.315], [4.759, 3.585, 4.019], [5.496, 13.007, 11.08], [15.098, 9.677, 5.0], [14.079, 8.215, 8.913], [0.422, 0.872, 11.385], [15.072, 0.266, 8.662], [10.495, 9.91, 6.852], [6.138, 0.755, 14.408], [3.1, 14.638, 11.504], [12.368, 10.486, 3.936], [15.16, 2.836, 0.465], [6.931, 3.126, 11.433], [1.658, 1.173, 14.4], [11.416, 9.14, 9.359], [7.551, 3.058, 15.284], [11.813, 7.659, 3.803], [14.982, 5.164, 11.969], [6.259, 14.87, 9.122], [8.504, 6.102, 9.233], [2.243, 6.212, 8.901], [4.075, 3.027, 1.359], [14.085, 6.5, 0.031], [7.994, 1.436, 3.403], [13.159, 13.336, 9.45], [4.782, 14.46, 4.817], [8.714, 12.786, 5.14], [6.898, 8.214, 13.394], [3.452, 9.43, 14.764], [10.136, 0.488, 7.941]]}}, "run_times": ["melt and quench on a learned NEP in LAMMPS, and an anneal on PET-MAD-S 1.6, 6 runs (100 atoms): 712 to 1,167 s each on 4 vCPUs (AMD EPYC, Intel Xeon).", "r²SCAN+rVV10 relaxation in VASP, 5 runs (100 atoms): 915 to 1,919 s each on 16 vCPUs (AMD EPYC, Intel Xeon).", "a step, with no result, 4 runs: 65 to 95 s each on 16 vCPUs (Intel Xeon).", "r²SCAN+rVV10 elastic constants in VASP, 5 runs (100 atoms): 1,062 to 1,438 s each on 16 vCPUs (AMD EPYC, Intel Xeon).", "HSE06 levels in VASP, 4 runs (100 atoms): 155 to 269 s each on 16 vCPUs (AMD EPYC, Intel Xeon).", "r²SCAN optical spectrum in VASP, 4 runs (100 atoms): 455 to 695 s each on 16 vCPUs (AMD EPYC, Intel Xeon)."]}